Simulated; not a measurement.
{"formula": "TlNbF6", "space_group": "R-3", "property": "relaxed structure and formation energy", "method": {"name": "r²SCAN", "program": "our DFT code", "known_error": "On oxides and halides in our tests, it missed measured formation enthalpies by 0.07 eV per atom and volumes by 1% on average. Its competing phases and elements may have used any of our builds. Put on one zero, their energies agreed within 0.13 meV per atom in nine of ten, but about one magnetic run in fifty ended in another state."}, "notes": ["The values with spin–orbit coupling rest on a further run, with no atom moved. All the others leave it out. In our tests on six compounds, our DFT code and VASP differed by 0.01 eV per atom on average in the coupling's effect on the formation energy.", "The hull is built from a list of measured and predicted phases of these elements, in the same method. Most of those were relaxed by a learned potential and then loosely by DFT, which in a few left the potential's cell as it was.", "In our tests the cohesive energies of 22 transition metals missed by 0.4 eV per atom on average, and a compound carries its elements' errors in proportion.", "Without spin–orbit coupling, which lowers free atoms of Tl, Pb, Bi and Po, the cohesive energy is too high.", "The formation energy is relative to hcp Tl, bcc Nb and F₂ molecules.", "The gap of a halide in r²SCAN is typically 25 to 35% too narrow, by our tests."], "caution": "Some of these results are doubtful; see the notes after them.", "values": {"formation_energy_eV_per_atom": -3.074, "energy_above_hull_meV_per_atom": 27, "cohesive_energy_eV_per_atom": 4.8, "band_gap_eV": 4.54, "gap_is_direct": true, "least_direct_gap_eV": 4.54, "density_g_per_cm3": 4.43, "volume_Å3_per_atom": 19.26, "magnetic_order": "none", "formation_energy_with_spin_orbit_eV_per_atom": -3.047, "band_gap_with_spin_orbit_eV": 4.48, "least_direct_gap_with_spin_orbit_eV": 4.48, "dimensions_of_bonding": 3, "is_polar": false, "nearest_neighbours_Å": {"Nb–F": 1.91, "Tl–F": 2.81}, "neighbours": {"Tl": "6 F at 2.81 Å [TlF₆ octahedron, angles 85 to 95°]", "Nb": "6 F at 1.91 Å [NbF₆ octahedron]", "F": "1 Nb at 1.91 Å and 1 Tl at 2.81 Å (Nb–F–Tl 131°)"}, "lowest_mixture_of_other_formulas": [{"formula": "Tl2NbF7", "space_group": "P2_1/c", "share_of_atoms": 0.625, "formation_energy_eV_per_atom": -2.884, "structure_is_by_analogy": true}, {"formula": "NbF5", "space_group": "C2/m", "share_of_atoms": 0.375, "formation_energy_eV_per_atom": -3.339, "structure_is_from": "the Materials Project"}], "energy_above_that_mixture_meV_per_atom": -19}, "structure": {"cell": {"a": 5.557, "c": 17.285}, "sites": [["Tl", "3a", 0, 0, 0], ["Nb", "3b", 0, 0, 0.5], ["F", "18f", -0.039, 0.2572, 0.5643]], "relaxed_in": "r²SCAN", "before_relaxation": {"source": "a calculated one, made by putting other elements into a structure from the Materials Project or the Crystallography Open Database and relaxing it with the learned potential PET-OMat", "space_group": "R-3", "cell": {"a": 6.249, "c": 17.597}, "sites": [["Tl", "3a", 0, 0, 0], ["Nb", "3b", 0, 0, 0.5], ["F", "18f", 0.0535, 0.2755, 0.564]]}}, "notes_on_the_results": {"notes": ["DFT reaches this structure both by itself and after a learned potential has taken the relaxation's first steps. No distortion of lower symmetry was looked for, except any that an order of spins or orbitals brings, so the crystal may be unstable against one.", "The crystal's relaxation moved far from the starting structure.", "Through its 6 F, Tl shares corners with 6 Nb. Through its 6 F, Nb shares corners with 6 Tl.", "The crystal lies 27 meV per atom above another structure of this formula, one from our own calculations in space group R-3 too but with its atoms arranged differently. That structure has a formation energy of −3.100 eV per atom and 16.2 Å³ per atom, and is listed with 8 atoms in its primitive cell. On its own mesh of k-points, that structure's gap is 4.6 eV in r²SCAN.", "No moments survive from a start with parallel spins.", "The band gap is direct, at the zone-boundary point k = (0.5, 0, 0.5). Here k is in the reciprocal axes of the conventional cell."]}, "run_times": {"relaxation_and_ground_state": ["The learned potential PET-MAD, first guess at the structure, which DFT may not use (8 atoms): 13 s on 4 vCPUs (AMD EPYC).", "Our DFT code, r²SCAN single point, 3 runs (8 atoms): from 3 s (50 k-points) to 5 s (4×4×4 k-mesh, spin-polarised) on 4 vCPUs (AMD EPYC 9R45), summing to 12 s.", "Our DFT code, r²SCAN relaxation, 5 runs (8 atoms): from 4 s (50 k-points, 2 steps) to 11 s (50 k-points, 11 steps) on 4 vCPUs, summing to 35 s.", "Our DFT code, r²SCAN single point with band energies, 3 runs (8 atoms, 4×4×4 k-mesh): from 3 s (bands at 19 k-points) to 17 s (bands at 89 k-points) on 4 vCPUs, summing to 25 s.", "Our DFT code, r²SCAN+SOC single point with band energies (8 atoms, 50 k-points, bands at 7 k-points): 5 s on 4 vCPUs (AMD EPYC 9R45).", "Together these used 6.0 vCPU-minutes."]}}